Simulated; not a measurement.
{"formula": "SiC", "crystal": "4H-SiC", "space_group": "P6_3mc", "property": "how much a point defect lowers the lattice thermal conductivity", "of": {"defect": "Hf on C's site", "site": "2b (0.3333, 0.6667, 0.4381)", "charge": 2, "unpaired_electrons": 0, "guest's_distance_from_that_site_in_r²SCAN_Å": 1.5, "masses_amu": {"Hf": 178.5, "C": 12.0}, "1e20_per_cm3_as_percent_of_the_atoms": 0.1}, "series": ["Defects on C's site in 4H-SiC, at a charge of +2, as scatterers of heat", "Hf on C's site in 4H-SiC, at each charge, as a scatterer of heat", "Hf on C's site in different crystals, at a charge of +2, as a scatterer of heat"], "method": {"programs": "VASP 6.6.1 for the forces, phono3py 4.13 for three-phonon scattering and the Boltzmann equation, FourPhonon 1.3 for four-phonon scattering, and our own scripts for the sum over the three lowest branches, isotope scattering (by Tamura's formula), relaxations, force constants and T-matrix", "steps": ["The defect's spin and starting structure were taken from a separate search of ours in VASP, among several structures. By that search's energies in r²SCAN, set against HSE06's band edges, this is its stable charge for Fermi levels from 0.33 to 2 eV above the valence-band top, in a gap of 3.14 eV.", "It was relaxed in r²SCAN in supercells of 72 and 256 sites, and from r²SCAN's structure in HSE06 and in PBEsol in 72, each at that method's own lattice constants, in a uniform background charge. Since one k-point can distort a defect in the small supercell, r²SCAN relaxed it there with 3 symmetric ones, and the force that one alone then leaves was taken out of the other two methods' relaxations. Its distances and stretching constants are given for the large supercell in r²SCAN, and for the small one in the other two.", "In each of those, force constants were calculated for the guest and its first neighbours, and for any far-moved or spin-bearing atoms and their neighbours, by moves of ±0.02 Å, with symmetry used for equivalent atoms. In r²SCAN's small supercell that was done for the nearest 21 atoms, out to about the second neighbours, and every method takes the outer ones' part from there. HSE06 and PBEsol take the change from the small supercell to the large one from r²SCAN. Further out, to about 8 Å, the change in the force constants comes from the defect's strain and the pure crystal's third-order constants.", "Each phonon's rate of scattering is the T-matrix's, which holds to all orders for one defect in an endless crystal (after Mingo and others, 2010). It's averaged over the defect's orientations, multiplied by the concentration, and added to the phonon's other rates. A rate that is given for a frequency is a weighted mean over the phonons within about 12% of it, each scaled to it as the fourth power (or within about 20% and as the square, for the pure crystal's). So near a sharp resonance it can be far from the rate at that very frequency. Mass and bonds interfere, so their separate parts don't add up to the whole. A resonance here is a frequency at which one scattering channel's phase shift rises through an odd multiple of π/2, where that channel scatters as strongly as it can. It may be sharp or very broad, and is counted only if the shift goes on by at least 0.1π before it falls back. The shifts are found with the crystal's spectrum smoothed over about 0.2% of its highest frequency, so a resonance that needs a sharper feature of that spectrum, such as a flat band's edge, isn't counted. In 200 tests on coarser grids of frequencies and wavevectors, 96% gave the same result within 3%. In the others the lowest resonance moved by up to 60%, or was found on only one grid.", "The pure crystal was relaxed in each method, at 0 K and with no thermal expansion. HSE06's was relaxed in r²SCAN with the hybrid's change in the forces and stress added, as found in a supercell of 72 atoms.", "Its harmonic force constants come from moving each atom by ±0.02 Å, in r²SCAN in a supercell of 256 atoms. HSE06's and PBEsol's are those, plus the method's own difference from r²SCAN in 72 atoms. Each supercell has one k-point, away from Γ, and a cutoff of 420 eV. The dipoles' long-range part has VASP's Born charges in PBEsol, and the electronic permittivity in r²SCAN from our DFT code. It's multiplied by 1.02 in HSE06 and 0.92 in PBEsol, as fitted to their distant force constants.", "Its third- and fourth-order constants were fitted to the forces in small, randomly shaken supercells, in r²SCAN and in PBEsol. HSE06 has no fit of its own. It takes r²SCAN's, with the third order multiplied by 1.03, the ratio of the two methods' cubic forces in one shaken supercell.", "The conductivity is the lattice's alone, with three-phonon, four-phonon and natural isotope scattering, and is a mean over directions unless one is named. Relaxation times were summed over a mesh of 3,703 wavevectors, except in the three lowest branches, which our own script summed over 6,000 distinct ones that crowd towards Γ. There the three- and four-phonon rates are interpolated, with the three-phonon ones near Γ calculated on meshes two and four times as fine. For longer waves than were calculated, both are taken to fall as the square of the frequency. What the full solution of the Boltzmann equation adds to the relaxation times' result was taken from a mesh of 1,125 wavevectors, and the tunnelling between branches was added."], "known_error": "This method missed our pass mark against measurements at 300 K. For 11 impurities that give few free carriers, r²SCAN's added thermal resistivity is typically off by a factor of 1.6, either way, where the mark was 1.5. The worst three are off by 2.5 to 3, and the conductivity itself typically by 22%. Of 21 pairs of their samples that differ clearly, 15 are in the right order. A twelfth impurity gave no result. It's much worse for dopants that give free carriers. For five in Si, 3C-SiC and GaN, the measured added resistivity is typically four times r²SCAN's, and can be far more, probably because the carriers' own scattering is left out. So these values aren't those of a crystal with that many free carriers. The change in the force constants is cut off beyond the nearest atoms, in every method alike. Against r²SCAN's own forces for a frozen sound wave, on ten dopants, that put the bonds' part of the scattering off by about 10% in the middle of the acoustic band, and by a typical factor of 1.5 (2.7 at worst) at the lowest frequencies tested, either way. Against published calculations of 12 defects, r²SCAN's added resistivity is within 40% for nine. For three shallow dopants it's about two to four times smaller than theirs, which we haven't explained."}, "results": {"r²SCAN": {"mean_conductivity_at_300_K_without_free_carriers_W_per_m_K": {"pure": 412, "1e17 per cm³": 405, "1e18 per cm³": 360, "1e19 per cm³": 229, "1e20 per cm³": 84.0, "1e21 per cm³": 23.2}, "defects_per_cm3_that_lower_it_by": {"a tenth": 7.3e+17, "half": 1.4e+19}, "with_1e20_defects_per_cm3": {"fall_at_300_K_percent": 80, "added_thermal_resistivity_at_300_K_m_K_per_kW": 9.5, "conductivity_at_300_K_with_part_of_the_scattering_W_per_m_K": {"the change of mass alone": 125, "the change of the bonds alone": 164}, "other_conductivities_W_per_m_K": {"across c, at 300 K": {"pure": 438, "with_defects": 86.0}, "along c, at 300 K": {"pure": 361, "with_defects": 80.2}, "at 200 K": {"pure": 898, "with_defects": 119}, "at 400 K": {"pure": 260, "with_defects": 69.2}, "at 600 K": {"pure": 150, "with_defects": 53.9}, "with boundaries that limit free paths to 20 nm, at 300 K": {"pure": 32.1, "with_defects": 19.0}, "with boundaries that limit free paths to 100 nm, at 300 K": {"pure": 93.8, "with_defects": 31.6}, "with boundaries that limit free paths to 1000 nm, at 300 K": {"pure": 233, "with_defects": 43.8}}, "below_which_half_of_the_heat_is_carried_by_relaxation_times_at_300_K": {"frequency_THz": {"pure": 5.1}, "free_path_nm": {"pure": 700}}, "mean_scattering_rates_of_phonons_at_300_K_per_ns": {"2 THz": {"by_the_defects": 5.1, "by_their_mass_alone": 3.9, "by_their_bonds_alone": 0.46, "in_the_pure_crystal": 1.9}, "3 THz": {"by_the_defects": 150, "by_their_mass_alone": 46, "by_their_bonds_alone": 2.7, "in_the_pure_crystal": 6.6}, "4 THz": {"by_the_defects": 400, "by_their_mass_alone": 630, "by_their_bonds_alone": 11, "in_the_pure_crystal": 6.6}, "6 THz": {"by_the_defects": 190, "by_their_mass_alone": 140, "by_their_bonds_alone": 150, "in_the_pure_crystal": 22}, "8 THz": {"by_the_defects": 250, "by_their_mass_alone": 64, "by_their_bonds_alone": 250, "in_the_pure_crystal": 30}, "12 THz": {"by_the_defects": 230, "by_their_mass_alone": 79, "by_their_bonds_alone": 230, "in_the_pure_crystal": 100}}}, "lowest_resonance": {"frequency_THz": 3.4}, "the_guest's_neighbours": [{"to": "2 C", "distance_Å": 2.19, "stretching_constant_eV_per_Å2": 10.3}, {"to": "1 Si", "distance_Å": 2.3, "stretching_constant_eV_per_Å2": 19.3}, {"to": "2 Si", "distance_Å": 2.4, "stretching_constant_eV_per_Å2": 15.0}, {"to": "2 C", "distance_Å": 2.46, "stretching_constant_eV_per_Å2": 2.9}, {"to": "1 Si", "distance_Å": 3.15, "stretching_constant_eV_per_Å2": -0.3}], "C's_neighbours_in_the_pure_crystal": [{"to": "3 Si", "distance_Å": 1.88, "stretching_constant_eV_per_Å2": 10.3}, {"to": "1 Si", "distance_Å": 1.89, "stretching_constant_eV_per_Å2": 9.6}], "principal_stiffnesses_against_moving_that_atom_alone_eV_per_Å2": {"Hf": [24.6, 35.0, 39.9], "C in the pure crystal": [25.0, 25.5, 25.5]}}, "HSE06": {"mean_conductivity_at_300_K_without_free_carriers_W_per_m_K": {"pure": 454, "1e17 per cm³": 445, "1e18 per cm³": 391, "1e19 per cm³": 244, "1e20 per cm³": 87.6, "1e21 per cm³": 24.1}, "defects_per_cm3_that_lower_it_by": {"a tenth": 6.4e+17, "half": 1.2e+19}, "with_1e20_defects_per_cm3": {"fall_at_300_K_percent": 81, "added_thermal_resistivity_at_300_K_m_K_per_kW": 9.2, "conductivity_at_300_K_with_part_of_the_scattering_W_per_m_K": {"the change of mass alone": 130, "the change of the bonds alone": 175}, "other_conductivities_W_per_m_K": {"across c, at 300 K": {"pure": 482, "with_defects": 89.5}, "along c, at 300 K": {"pure": 396, "with_defects": 83.8}, "at 200 K": {"pure": 973, "with_defects": 123}, "at 400 K": {"pure": 287, "with_defects": 72.5}, "at 600 K": {"pure": 165, "with_defects": 56.7}, "with boundaries that limit free paths to 20 nm, at 300 K": {"pure": 33.0, "with_defects": 19.4}, "with boundaries that limit free paths to 100 nm, at 300 K": {"pure": 98.2, "with_defects": 32.4}, "with boundaries that limit free paths to 1000 nm, at 300 K": {"pure": 251, "with_defects": 45.0}}, "below_which_half_of_the_heat_is_carried_by_relaxation_times_at_300_K": {"frequency_THz": {"pure": 5.1}, "free_path_nm": {"pure": 820}}, "mean_scattering_rates_of_phonons_at_300_K_per_ns": {"2 THz": {"by_the_defects": 5.0, "by_their_mass_alone": 3.9, "by_their_bonds_alone": 0.43, "in_the_pure_crystal": 1.8}, "3 THz": {"by_the_defects": 130, "by_their_mass_alone": 46, "by_their_bonds_alone": 2.5, "in_the_pure_crystal": 6.0}, "4 THz": {"by_the_defects": 390, "by_their_mass_alone": 610, "by_their_bonds_alone": 9.9, "in_the_pure_crystal": 5.9}, "6 THz": {"by_the_defects": 190, "by_their_mass_alone": 140, "by_their_bonds_alone": 140, "in_the_pure_crystal": 20}, "8 THz": {"by_the_defects": 250, "by_their_mass_alone": 65, "by_their_bonds_alone": 250, "in_the_pure_crystal": 30}, "12 THz": {"by_the_defects": 230, "by_their_mass_alone": 79, "by_their_bonds_alone": 240, "in_the_pure_crystal": 91}}}, "lowest_resonance": {"frequency_THz": 3.4}, "the_guest's_neighbours": [{"to": "2 C", "distance_Å": 2.18, "stretching_constant_eV_per_Å2": 10.9}, {"to": "1 Si", "distance_Å": 2.29, "stretching_constant_eV_per_Å2": 19.7}, {"to": "2 Si", "distance_Å": 2.39, "stretching_constant_eV_per_Å2": 15.5}, {"to": "2 C", "distance_Å": 2.44, "stretching_constant_eV_per_Å2": 3.2}, {"to": "2 Si", "distance_Å": 2.48, "stretching_constant_eV_per_Å2": 10.5}, {"to": "1 Si", "distance_Å": 3.13, "stretching_constant_eV_per_Å2": -0.1}], "C's_neighbours_in_the_pure_crystal": [{"to": "3 Si", "distance_Å": 1.88, "stretching_constant_eV_per_Å2": 10.8}, {"to": "1 Si", "distance_Å": 1.89, "stretching_constant_eV_per_Å2": 10.1}], "principal_stiffnesses_against_moving_that_atom_alone_eV_per_Å2": {"Hf": [25.5, 35.8, 40.7], "C in the pure crystal": [25.8, 26.3, 26.3]}}, "PBEsol": {"mean_conductivity_at_300_K_without_free_carriers_W_per_m_K": {"pure": 415, "1e17 per cm³": 406, "1e18 per cm³": 355, "1e19 per cm³": 221, "1e20 per cm³": 80.9, "1e21 per cm³": 22.5}, "defects_per_cm3_that_lower_it_by": {"a tenth": 6.1e+17, "half": 1.2e+19}, "with_1e20_defects_per_cm3": {"fall_at_300_K_percent": 80, "added_thermal_resistivity_at_300_K_m_K_per_kW": 10, "conductivity_at_300_K_with_part_of_the_scattering_W_per_m_K": {"the change of mass alone": 121, "the change of the bonds alone": 155}, "other_conductivities_W_per_m_K": {"across c, at 300 K": {"pure": 440, "with_defects": 82.6}, "along c, at 300 K": {"pure": 363, "with_defects": 77.3}, "at 200 K": {"pure": 888, "with_defects": 113}, "at 400 K": {"pure": 262, "with_defects": 66.7}, "at 600 K": {"pure": 151, "with_defects": 51.8}, "with boundaries that limit free paths to 20 nm, at 300 K": {"pure": 31.6, "with_defects": 18.6}, "with boundaries that limit free paths to 100 nm, at 300 K": {"pure": 92.0, "with_defects": 30.6}, "with boundaries that limit free paths to 1000 nm, at 300 K": {"pure": 230, "with_defects": 42.2}}, "below_which_half_of_the_heat_is_carried_by_relaxation_times_at_300_K": {"frequency_THz": {"pure": 4.9}, "free_path_nm": {"pure": 850}}, "mean_scattering_rates_of_phonons_at_300_K_per_ns": {"2 THz": {"by_the_defects": 6.2, "by_their_mass_alone": 4.8, "by_their_bonds_alone": 0.57, "in_the_pure_crystal": 2.2}, "3 THz": {"by_the_defects": 230, "by_their_mass_alone": 64, "by_their_bonds_alone": 3.4, "in_the_pure_crystal": 6.0}, "4 THz": {"by_the_defects": 430, "by_their_mass_alone": 730, "by_their_bonds_alone": 14, "in_the_pure_crystal": 5.8}, "6 THz": {"by_the_defects": 200, "by_their_mass_alone": 110, "by_their_bonds_alone": 200, "in_the_pure_crystal": 23}, "8 THz": {"by_the_defects": 230, "by_their_mass_alone": 62, "by_their_bonds_alone": 230, "in_the_pure_crystal": 35}, "12 THz": {"by_the_defects": 250, "by_their_mass_alone": 88, "by_their_bonds_alone": 240, "in_the_pure_crystal": 100}}}, "lowest_resonance": {"frequency_THz": 3.3}, "the_guest's_neighbours": [{"to": "2 C", "distance_Å": 2.18, "stretching_constant_eV_per_Å2": 10.5}, {"to": "1 Si", "distance_Å": 2.31, "stretching_constant_eV_per_Å2": 18.2}, {"to": "2 Si", "distance_Å": 2.4, "stretching_constant_eV_per_Å2": 14.1}, {"to": "2 C", "distance_Å": 2.44, "stretching_constant_eV_per_Å2": 3.0}, {"to": "2 Si", "distance_Å": 2.48, "stretching_constant_eV_per_Å2": 10.2}, {"to": "1 Si", "distance_Å": 3.14, "stretching_constant_eV_per_Å2": -0.3}], "C's_neighbours_in_the_pure_crystal": [{"to": "3 Si", "distance_Å": 1.88, "stretching_constant_eV_per_Å2": 10.4}, {"to": "1 Si", "distance_Å": 1.9, "stretching_constant_eV_per_Å2": 9.7}], "principal_stiffnesses_against_moving_that_atom_alone_eV_per_Å2": {"Hf": [23.7, 33.7, 38.0], "C in the pure crystal": [23.9, 24.5, 24.5]}}}, "agreement": "At 300 K, 1e20 of these defects per cm³ lower the mean conductivity by 80% in r²SCAN, 81% in HSE06 and 80% in PBEsol. So the methods agree closely on the added resistivity, whose largest value is 1.08 times the smallest. Beside that of the C that it replaces, the guest's mean stiffness is 31% higher in r²SCAN, 30% higher in HSE06 and 31% higher in PBEsol. In r²SCAN and HSE06 the change of mass alone scatters more than that of the bonds; in PBEsol the changes of mass and of the bonds scatter about equally. The lowest resonance is at 3.4 THz in r²SCAN, 3.4 THz in HSE06 and 3.3 THz in PBEsol.", "structure": {"host": {"cell_in_Å": {"r²SCAN": {"a": 3.076, "c": 10.071}, "HSE06": {"a": 3.069, "c": 10.048}, "PBEsol": {"a": 3.079, "c": 10.08}}, "sites_in_r²SCAN": [["Si", "2a", 0.0, 0.0, 0.0], ["Si", "2b", 0.3333, 0.6667, 0.25], ["C", "2a", 0.0, 0.0, 0.1874], ["C", "2b", 0.3333, 0.6667, 0.4381]], "starting_structure": "a calculated one from the Alexandria database"}, "the_guest's_place_in_r²SCAN_as_fractions_of_the_cell": [0.586, 0.17, 0.371], "nearby_atoms_in_r²SCAN_in_Å_from_the_guest_with_x_along_a_and_y_in_the_plane_of_a_and_b": [["Hf", 0.0, 0.0, 0.0], ["C", -1.58, 1.34, 0.7], ["C", 1.58, 1.35, 0.7], ["Si", -0.01, -1.68, -1.57], ["Si", -1.81, -0.49, 1.5], ["Si", 1.81, -0.49, 1.5], ["C", -1.54, -0.5, -1.86], ["C", 1.53, -0.5, -1.86], ["Si", 1.63, 1.36, -1.32], ["Si", -1.64, 1.36, -1.32], ["Si", 0.0, 2.3, 1.38], ["C", 0.0, 2.17, -1.83], ["Si", 0.0, -2.92, 1.19]]}, "notes": {"on all the methods": ["These values are for this defect alone, spread at random, with no clusters or precipitates. The higher concentrations may be far more than the crystal can dissolve.", "A charged defect comes with free carriers or with other defects that balance its charge, and their own scattering is left out, as is any heat that carriers conduct. For a shallow dopant, the free carriers can scatter more than the dopant does.", "The charge's pull on the ions is included only within the supercell. In 16 tests in r²SCAN, carrying it on to 11 Å by Coulomb's law typically raised the added resistivity by about 10% (from −4 to +21%), so it's probably a little low here, unless other charges screen that pull. The rates at the lowest frequencies typically rose by half, and at most nearly threefold, while some others fell. In 56 more tests it moved the lowest resonance by over 10% in about a tenth, and at most by a factor of two.", "In r²SCAN the guest has moved 1.5 Å off the site of the C that it replaces, so it isn't a plain substitution, and is more like an interstitial beside a vacancy.", "Spin–orbit coupling is left out.", "In r²SCAN, the added resistivity at 1e20 per cm³ changes by 5.7% without the finest mesh of wavevectors, by relaxation times, and by 1.6% if the second neighbours' own force constants come from the strain alone.", "In the small supercell, one k-point leaves a force of up to 0.20 eV/Å in r²SCAN on the structure that was relaxed with several. So the defect feels its periodic images strongly there, and the other methods' differences from r²SCAN are less sure.", "The pure crystal's own force constants and scattering rates were calculated once beforehand, in 392 core-hours, which the runs below leave out.", "VASP prints its BRMIX warning once in a charged cell's first, rough run, since that starts from neutral atoms' density. That one is harmless."]}, "run_times": ["r²SCAN relaxation in VASP, 3 runs (72 to 256 atoms): 434 to 1,925 s each on 32 vCPUs (AMD EPYC, Intel Xeon).", "r²SCAN relaxation in VASP (72 atoms): 38 s on 16 vCPUs (Intel Xeon).", "r²SCAN force constants in VASP, 2 runs (72 atoms): 425 to 2,611 s each on 16 vCPUs (AMD EPYC).", "the change in the force constants, and the supercell's stability, 4 runs: 1 to 2 s each on 4 vCPUs (AMD EPYC, Intel Xeon).", "r²SCAN force constants in VASP, 7 runs (256 atoms): 1,454 to 2,811 s each on 32 vCPUs (AMD EPYC, Intel Xeon).", "the T-matrix, and the Boltzmann equation in phono3py, 3 runs: 293 to 443 s each on 16 vCPUs (AMD EPYC, Intel Xeon).", "the scattering's phase shifts, for any resonances, 3 runs: 81 s each on 16 vCPUs (AMD EPYC, Intel Xeon).", "HSE06 relaxation in VASP (72 atoms): 303 s on 16 vCPUs (Intel Xeon).", "HSE06 force constants in VASP, 2 runs (72 atoms): 943 to 2,277 s each on 16 vCPUs (AMD EPYC).", "PBEsol relaxation in VASP (72 atoms): 65 s on 16 vCPUs (Intel Xeon).", "PBEsol force constants in VASP (72 atoms): 654 s on 16 vCPUs (AMD EPYC)."]}